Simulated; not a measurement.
{"formula": "Sr2RuH6", "space_group": "Fm-3m", "property": "lattice thermal conductivity", "of": {"temperature_K": 600}, "method": {"name": "the phonons' Boltzmann equation with three-phonon, four-phonon and isotope scattering, and wave-like tunnelling between branches, on forces from r²SCAN", "program": "The DFT code, phono3py 4.13 and FourPhonon 1.3, with our own scripts for the force constants", "known_error": "In our tests near 300 K, some in PBEsol, crystals that were too anharmonic for this method or had imaginary modes came out at 0.3 to 4 times the measured value."}, "notes": ["Wavevectors q are in the reciprocal axes of the conventional cell.", "The remaining notes are on the crystal's structure and ground state.", "The gap in r²SCAN is typically 20 to 30% too narrow, by our tests."], "caution": "Some of these results are doubtful; see the notes after them.", "values": {"conductivity_W_per_m_K": null}, "structure": {"cell": {"a": 7.591}, "sites": [["Sr", "8c", 0.25, 0.25, 0.25], ["Ru", "4a", 0, 0, 0], ["H", "24e", 0.2261, 0, 0]], "relaxed_in": "r²SCAN", "starting_structure": "a measured one from the Crystallography Open Database"}, "ground_state": {"method": "r²SCAN", "program": "dft", "energy_above_hull_meV_per_atom": 0, "magnetic_order": "none"}, "notes_on_the_results": {"notes": ["The conductivity isn't settled, since the calculation gives its phonons a mean width of 10.6% of their frequencies, which is too wide for the method, whose limit is 8%. That width may be the method's error, since the crystal has stiff bonds, with phonons up to 1779 cm⁻¹, and where such bonds swing, as in a molecular ion, this method can overstate four-phonon scattering. Without four-phonon scattering, whose calculated rates are unsure once they are so high, the mean width would be 0.6%. The fitted force constants give no imaginary phonon.", "The solution itself came to 6.13 W/(m K), as a mean over directions. That and the figures below may be far off, and count as no values. In our tests, crystals that were too anharmonic mostly came out at 0.4 to 0.9 times their measured conductivities, but CuI at 4 times. The force constants were fitted to the forces in 56 randomly displaced supercells, with Born charges found by perturbation theory with r²SCAN.", "The heat capacity is 2.52 MJ/(m³ K). In displacements as large as classical thermal motion's, the cubic forces are 25% of the harmonic ones. The strongest bonds set that figure, which says little of a loosely held atom. Over all the modes, most of which carry little heat, the phonons' widths are on average 10.6% of their frequencies, and would be 0.6% without four-phonon scattering. Four-phonon collisions make 27% of the scattering of those that carry the heat.", "Half of the heat is carried by phonons below 83 cm⁻¹, and nine tenths below 136, in a spectrum that reaches 1779 and whose widest gap runs from 873 to 1459. Half is carried by free paths of over 27 nm, in modes that hold 2.5% of the heat capacity. Half is carried by phonons that are faster than 2.6 km/s, and half by those that live longer than 8.2 ps. These medians follow whichever modes still carry the heat, so more scattering can raise them.", "By frequency, 15% of the heat is carried below 40 cm⁻¹, and from there, in steps of 20 cm⁻¹, the shares are 12, 18, 23, 14, 9, 4 and 2%, with 3% above 180. By branch, counted from the lowest at each wavevector, the first 6 carry 15, 31, 31, 10, 4 and 3%, and the other 21 together 6%.", "These are the 8 modes with the largest shares of the heat on this mesh of 1,331 wavevectors, each with its number of equivalent wavevectors, its frequency, speed and lifetime, and their joint share: branch 3 at q = (5/11, 3/11, 1/11), ×48, 104 cm⁻¹, 3.5 km/s, 8.2 ps, 2.9%; branch 3 at q = (1/11, 1/11, 1/11), ×8, 32 cm⁻¹, 4.6 km/s, 18 ps, 2.8%; branch 3 at q = (3/11, 1/11, 1/11), ×24, 63 cm⁻¹, 4.6 km/s, 8.4 ps, 2.8%; branch 2 at q = (3/11, 3/11, 1/11), ×24, 53 cm⁻¹, 2.9 km/s, 24 ps, 2.7%; branch 3 at q = (4/11, 2/11, 0), ×24, 83 cm⁻¹, 4.3 km/s, 10 ps, 2.6%; branch 3 at q = (5/11, 1/11, 1/11), ×24, 98 cm⁻¹, 4.2 km/s, 10 ps, 2.5%; branch 3 at q = (2/11, 0, 0), ×6, 40 cm⁻¹, 4.9 km/s, 20 ps, 2.4%; branch 2 at q = (1/11, 1/11, 1/11), ×8, 21 cm⁻¹, 3.0 km/s, 35 ps, 2.2%. The modes nearest Γ also stand for the longer waves that the mesh misses, so their shares, and those of the lowest frequencies, depend on the mesh. The four-phonon rates are sampled at random, so the lifetime and share of a mode that is scattered mostly that way can be far off.", "It would be 79% higher without four-phonon scattering, 1% higher with one isotope of each element, and 2% lower by relaxation times, which treat every collision as resisting the flow. The rise without four-phonon scattering is more than those collisions' share suggests, partly since it rests on modes with little other scattering, which are sampled coarsely. Tunnelling between modes gives 7% of it, or 0.41 W/(m K), which is left out of the shares of the heat above. Our own correction for the longest sound waves, which phono3py's mesh samples poorly, gives 6% of the conductivity. In grains of 100 nm, whose walls scatter every phonon, it is 4.81 W/(m K), or 78% as much. That includes 0.41 W/(m K) of tunnelling, which was calculated again with the walls' scattering added to the modes' widths. Of the heat in those grains, tunnelling aside, half is carried below 85 cm⁻¹ and nine tenths below 144, and the lowest three branches carry 73%. Tunnelling isn't calculated again for the mean values without four-phonon scattering and with one isotope of each element, but is held at 0.41 W/(m K).", "By the fitted force constants, the lowest optical mode at Γ is 136 cm⁻¹, with 100% of its kinetic energy on Sr; and the lowest mode of the waves that double the cell, at L, is 86 cm⁻¹, moving the atoms mostly across the wavevector, with 58% of its kinetic energy on Sr and 40% on Ru. A mode can be low because its atoms are heavy, so these shares needn't show which atom is held most loosely.", "At 600 K its phonons are strongly damped. Heat then also shifts their frequencies, which is left out, and can change the value by a third or more. The widths and the four-phonon share may be too high, and the conductivity too low, since the crystal has stiff bonds, with phonons up to 1779 cm⁻¹, and where such bonds swing, as in a molecular ion, this method can overstate four-phonon scattering. Hydrogen's zero-point motion is large, and its effect on the force constants is left out. In our test, r²SCAN gave LiH 1.5 times its measured conductivity, and NaH 3 times a pressed pellet's.", "A separate calculation of its harmonic spectrum, by frozen waves, found no imaginary mode at its own wavevectors."]}, "run_times": {"this_property": ["Drawing of randomly displaced supercells: 1 s on 4 vCPUs (AMD EPYC).", "r²SCAN single point, 24 runs: from 7 s (27 atoms, 45 k-points) to 10 s (45 atoms, 12 k-points) on 16 vCPUs, summing to 3.0 min.", "r²SCAN single point, 36 runs: from 8 s (27 atoms, 18 k-points) to 17 s (45 atoms, 9 k-points) on 4 vCPUs (AMD EPYC), summing to 7.5 min.", "r²SCAN DFPT permittivity and Born charges with their ground state (9 atoms, 5×5×5 k-mesh, further k-points of its own for the field's response): 8 s on 4 vCPUs (AMD EPYC).", "phono3py and FourPhonon, phonon Boltzmann transport with three-phonon scattering and randomly sampled four-phonon processes, after a fit of force constants to given forces (9 atoms, 1,331 three-phonon q-points): 66 s on 16 vCPUs (AMD EPYC).", "Together these used 97 vCPU-minutes."]}}